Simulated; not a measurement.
{"formula": "WNiPt14", "space_group": "P4/mmm", "property": "Bader charges", "method": {"name": "r²SCAN, with Bader's analysis of the density", "program": "our DFT code", "known_error": "In our tests on over 100 crystals, our DFT code's and VASP's mean charges of an element differed by 0.01 e in the median, and by about 0.3 e at most, in perchlorates, where our DFT code's match a calculation with all the electrons."}, "notes": ["Sites are numbered by element in the order of the structure's list, and are given only where an element's atoms differ by 0.05 e or more.", "A Bader charge is not an oxidation state: in a salt it's usually smaller, and in an alloy it also counts how the atoms share the space.", "Our own script averages the atoms' charges, and gives any maximum of the density on a bond between two like atoms of a non-metal or metalloid to those atoms.", "Electrons between the atoms, as in an electride, count as an atom's unless the density has a maximum there.", "The values leave out spin–orbit coupling.", "The remaining notes are on the crystal's structure and ground state.", "r²SCAN can give a metal moments that are too large, or that the real one lacks, and can choose the wrong order."], "values": {"mean_charges_e": {"W": 1.49, "Ni": 0.59, "Pt": -0.15}, "charges_of_unlike_sites_e": {"Pt1": -0.02, "Pt2": -0.13, "Pt3": -0.05, "Pt4": -0.23, "Pt5": -0.17}, "mean_basin_volumes_Å3": {"W": 12.1, "Ni": 9.9, "Pt": 15.6}}, "structure": {"cell": {"a": 5.537, "c": 7.855}, "sites": [["W", "1a", 0, 0, 0], ["Ni", "1c", 0.5, 0.5, 0], ["Pt", "1b", 0, 0, 0.5], ["Pt", "1d", 0.5, 0.5, 0.5], ["Pt", "2e", 0, 0.5, 0.5], ["Pt", "2f", 0, 0.5, 0], ["Pt", "8r", 0.2497, 0.2497, 0.2404]], "relaxed_in": "r²SCAN", "starting_structure": "a calculated one from the Alexandria database"}, "ground_state": {"method": "r²SCAN", "program": "our DFT code", "energy_above_hull_meV_per_atom": 21, "magnetic_order": "antiferromagnetic"}, "run_times": {"this_property": ["Our DFT code, r²SCAN single point with Bader charges (32 atoms, 432 k-points, spin-polarised): 3.5 min on 16 vCPUs (Intel Xeon)."]}}